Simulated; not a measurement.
{"formula": "Ti6NiAs2", "space_group": "P-62m", "property": "relaxed structure and formation energy", "method": {"name": "r²SCAN", "program": "dft", "known_error": "On compounds other than oxides and halides in our tests, it missed measured formation enthalpies by 0.06 eV per atom and volumes by 1.6% on average. Its competing phases and elements may have used any of our builds. Put on one zero, their energies agreed within 0.13 meV per atom in nine of ten, but about one magnetic run in fifty ended in another state."}, "notes": ["A learned potential took the relaxation's first steps, and DFT finished it. No distortion of lower symmetry was looked for, except any that an order of spins or orbitals brings, so the crystal may be unstable against one.", "The hull is built from a list of measured and predicted phases of these elements, in the same method. Most of those were relaxed by a learned potential and then loosely by DFT, which in a few left the potential's cell as it was.", "In our tests the cohesive energies of 22 transition metals missed by 0.4 eV per atom on average, and a compound carries its elements' errors in proportion.", "The states at the Fermi level are averaged over about 0.1 eV.", "A label such as Ti1 counts that element's sites, in the structure's order.", "The formation energy is relative to ω-Ti (lower in r²SCAN than its usual form), ferromagnetic fcc Ni and black As (not its usual form).", "Our list of phases has no other structure of this formula, so none was compared."], "values": {"formation_energy_eV_per_atom": -0.744, "energy_above_hull_meV_per_atom": 0, "cohesive_energy_eV_per_atom": 5.02, "band_gap_eV": 0.0, "states_at_fermi_level_per_eV_per_atom": 0.8, "unenhanced_sommerfeld_coefficient_mJ_per_K2_per_mol_of_atoms": 1.89, "density_g_per_cm3": 5.89, "volume_Å3_per_atom": 15.54, "magnetic_order": "none", "dimensions_of_bonding": 3, "is_polar": false, "nearest_neighbours_Å": {"Ti–Ni": 2.41, "Ti–As": 2.65}, "neighbours": {"Ti1": "4 As at 2.69 Å, 1 Ni at 2.84 Å and 8 Ti (2 at 2.90, 4 at 2.99 and 2 at 3.36 Å)", "Ti2": "2 Ni at 2.41 Å, 2 As at 2.65 Å and 10 Ti (2 at 2.90, 6 at 2.99 and 2 at 3.36 Å)", "Ni": "9 Ti (6 at 2.41 and 3 at 2.84 Å)", "As": "9 Ti (3 at 2.65 and 6 at 2.69 Å)"}, "shortest_distances_of_other_pairs_Å": {"Ni–Ni": 3.36}, "lowest_mixture_of_other_formulas": [{"formula": "Ti3As", "space_group": "P4_2/n", "share_of_atoms": 0.444, "formation_energy_eV_per_atom": -0.739, "structure_is_from": "the Materials Project"}, {"formula": "Ti2As", "space_group": "Pnma", "share_of_atoms": 0.333, "formation_energy_eV_per_atom": -0.938, "structure_is_from": "OQMD"}, {"formula": "TiNi", "space_group": "Cmcm", "share_of_atoms": 0.222, "formation_energy_eV_per_atom": -0.4, "structure_is_from": "the Materials Project"}], "energy_above_that_mixture_meV_per_atom": -14}, "structure": {"cell": {"a": 6.931, "c": 3.362}, "sites": [["Ti", "3f", 0.4092, 0, 0], ["Ti", "3g", 0.7507, 0, 0.5], ["Ni", "1a", 0, 0, 0], ["As", "2d", "1/3", "2/3", 0.5]], "relaxed_in": "r²SCAN", "before_relaxation": {"source": "a calculated one from the Open Quantum Materials Database", "space_group": "P-62m", "cell": {"a": 6.954, "c": 3.351}, "sites": [["Ti", "3f", 0.4088, 0, 0], ["Ti", "3g", 0.7494, 0, 0.5], ["Ni", "1a", 0, 0, 0], ["As", "2d", "1/3", "2/3", 0.5]]}}, "notes_on_the_results": {"notes": ["Through its 4 As, Ti1 shares edges with 8 Ti, and corners with 16 Ti (Ti–As–Ti 68 to 141°). Through its 2 As, Ti2 shares edges with 2 Ti, and corners with 12 Ti (Ti–As–Ti 68 to 141°). That count leaves out Ni.", "The relaxed crystal is itself among the listed phases, one from OQMD.", "No lower state came from starting with parallel or opposed spins."]}, "run_times": {"relaxation_and_ground_state": ["The learned potential PET-OMat, first guess at the structure, which DFT may not use (9 atoms): 10 s on 4 vCPUs (AMD EPYC).", "r²SCAN single point, 11 runs (9 atoms): from 10 s (275 k-points, light settings) to 34 s (275 k-points, spin-polarised, light settings) on 4 vCPUs (AMD EPYC), summing to 3.9 min.", "r²SCAN single point, 2 runs (18 atoms, spin-polarised, light settings): 19 s (150 k-points) and 34 s (198 k-points) on 16 vCPUs (AMD EPYC).", "r²SCAN relaxation (9 atoms, 396 k-points, 5 steps): 30 s on 4 vCPUs (AMD EPYC).", "r²SCAN single point with band energies (9 atoms, 432 k-points, bands at 162 k-points): 12 s on 16 vCPUs (AMD EPYC).", "Together these used 35 vCPU-minutes."]}}